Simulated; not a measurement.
{"formula": "HoPtIn", "space_group": "P-62m", "property": "plasma frequency and Fermi velocity", "method": {"name": "r²SCAN", "program": "Our DFT code and BoltzTraP2 26.3.1", "known_error": "In our tests on 28 metals, its plasma frequencies missed the measured ones by 13% in the median and were mostly too high, most of all in the magnets Fe and FeSn, at 1.7 and 2.6 times the measured."}, "notes": ["BoltzTraP2 interpolated the bands from 594 irreducible k-points. The sums over the Fermi surface are at 300 K, without spin–orbit coupling. The plasma frequency is Drude's, unscreened. All electrons are taken to have one mean free path λ, which isn't calculated. Correlations that make electrons heavier are left out.", "The remaining notes are on the crystal's structure and ground state.", "Ho is calculated as trivalent, with its 4f electrons held in the core, so their moment and levels are left out. Its PAW file is pslibrary's, regenerated with an added f projector that was set by agreement with VASP.", "The ground state's values with spin–orbit coupling are our DFT code's without it, plus the changes that VASP finds in r²SCAN, since our DFT code can't add it with our PAW files that hold 4f electrons in the core."], "caution": "The crystal's structure or ground state is in some doubt; see the notes after the results.", "values": {"plasma_frequency_eV": 3.9, "rms_fermi_velocity_1e5_m_per_s": 3.85, "resistivity_times_mean_free_path_1e-16_ohm_m2": 15.5, "lowest_plasma_frequency_eV": 3.16, "highest_plasma_frequency_eV": 5.07, "resistivity_times_mean_free_path_along_best_axis_1e-16_ohm_m2": 9.33, "resistivity_times_mean_free_path_along_worst_axis_1e-16_ohm_m2": 23.2}, "structure": {"cell": {"a": 7.611, "c": 3.823}, "sites": [["Ho", "3f", 0.4059, 0, 0], ["Pt", "1a", 0, 0, 0], ["Pt", "2d", "1/3", "2/3", 0.5], ["In", "3g", 0.7389, 0, 0.5]], "relaxed_in": "r²SCAN", "starting_structure": "a calculated one from the Materials Project"}, "ground_state": {"method": "r²SCAN", "program": "our DFT code", "energy_above_hull_meV_per_atom": 0, "magnetic_order_without_4f_moments": "none"}, "notes_on_the_results": {"notes": ["The plasma frequency is 3.16 eV in the ab plane and 5.07 along c, with a root mean square of 3.90. On their own k-mesh, these sums have 0.84 states per eV and atom at the Fermi level.", "The resistivity times λ is 23.2 × 10⁻¹⁶ Ω m² in the ab plane and 9.33 along c, with a harmonic mean of 15.5.", "The remaining notes are on the crystal's structure and ground state.", "Learned potentials relaxed some other structures of this formula and put them higher, and DFT didn't calculate them, so one may still be lower."]}, "run_times": {"this_property": ["Our DFT code, r²SCAN single point with band energies, 2 runs (9 atoms, 250 k-points): 26 s (bands at 49 k-points) and 27 s (bands at 108 k-points) on 4 vCPUs (AMD EPYC).", "Our DFT code, r²SCAN single point with band energies, 5 runs (9 atoms, 250 k-points): from 19 s (bands at 247 k-points) to 28 s (bands at 594 k-points) on 16 vCPUs (AMD EPYC), summing to 1.9 min.", "BoltzTraP2, band interpolation and Boltzmann transport, 4 runs (9 atoms, 6 bands): from 7 s (49 irreducible k-points) to 8 s (594 irreducible k-points) on 4 vCPUs, summing to 30 s.", "Together these used 36 vCPU-minutes."]}}